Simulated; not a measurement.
{"formula": "YCo2Ga3", "space_group": "Cmcm", "property": "magnetocrystalline anisotropy and orbital moments", "method": {"name": "r²SCAN with spin–orbit coupling, in the projected form, by second variation, summed by tetrahedra, without the spins' canting", "program": "dft", "known_error": "On 20 ferromagnetic metals in our tests, given their measured structures and orders, it had the measured easy direction for 16 and the anisotropy constant within a factor of two for 10, but another order can reverse its sign. r²SCAN has no unique form for spins that can tilt. On 60 random magnets with small cells, in the DFT code but with smearing, older PAW data and coarser k-meshes, the spin–orbit part in its multicollinear form, which we trust less, differed from the projected form's by a median of 21%, and had the other sign for 6."}, "notes": ["The anisotropy is for 0 K, and includes the dipolar energy. We haven't tested the orbital moments against measurements.", "The remaining notes are on the crystal's structure and ground state.", "r²SCAN puts the magnetic metals Cr, Fe and Co too low in energy beside many of their compounds, so one that has been made can seem unstable, most of all where that element is among its competing phases.", "r²SCAN can give a metal moments that are too large, or that the real one lacks, and can choose the wrong order."], "caution": "Some of these results are doubtful; see the notes after them.", "values": {"anisotropy_constant_MJ_per_m3": 0.012, "anisotropy_energy_meV_per_magnetic_atom": 0.0036, "easy_axis": "a", "hard_axis": "c", "direction_is_clear_of_the_k_point_error": false, "orbital_moments_μB": {"spins along a": {"Co": 0.061}, "spins along b": {"Co": 0.049}}}, "structure": {"cell": {"a": 9.203, "b": 7.694, "c": 5.293}, "sites": [["Y", "4c", 0, 0.1483, 0.25], ["Co", "8e", 0.2831, 0, 0], ["Ga", "4c", 0, 0.5323, 0.25], ["Ga", "8g", 0.1804, 0.7802, 0.25]], "relaxed_in": "r²SCAN", "starting_structure": "a calculated one from the Open Quantum Materials Database"}, "ground_state": {"method": "r²SCAN", "program": "dft", "energy_above_hull_meV_per_atom": 53, "magnetic_order": "antiferromagnetic"}, "notes_on_the_results": {"notes": ["In the calculated order, spins are opposed in all of the Co–Co pairs at 2.65 Å. The real crystal's pattern can be another.", "Spin–orbit coupling is added to the collinear state by second variation. In r²SCAN the spin moments within atomic spheres are Co ±0.90 μB.", "The easiest direction comes out as a. Spins along b cost 0.0036 meV per magnetic atom more, and along c, the hardest, 0.0109. The barrier between the first two is K = 0.012 MJ/m³, to within about 0.045 from the k-points and how they are summed. K is too near its error, so which direction is easier isn't settled.", "In meV per magnetic atom, the energy along b less that along a is made of +0.0036 from spin–orbit coupling in second variation with smearing, −0.0003 from removing the smearing and +0.0002 from the dipolar fields between the atoms (without a sample's shape). Half the change in each element's spin–orbit energy is Y +0.0003, Co −0.0143, Ga +0.0193. That splits what two elements cause together equally between them, and would add up to the first part if second order were exact.", "Orbital moments are means over a site's atoms, projected on orthogonalised (Löwdin) atomic orbitals, in second variation, and positive where parallel to the atom's spin.", "The elements' parts nearly cancel, so second variation may be far off a self-consistent result.", "The dipolar part is summed over the spin density of the run without spin–orbit coupling. It leaves out each atom's field on itself, taking an atom to be all the points that lie nearest to it. With touching spheres as the atoms, it would be +0.0003 meV per magnetic atom, in place of +0.0002.", "In its projected form, r²SCAN sees the spin density only along the direction that is being tested, so a tilt of the spins away from that direction has no exchange field. Symmetry lets the spins cant when they lie along some of these directions. The projected form leaves out the energy of that canting, which can exceed the whole anisotropy, and reverse its sign.", "The finest k-mesh has 6,750 points. The directions' energies are summed on it by tetrahedra, which have no smearing but converge more slowly with the k-mesh. The density, the spin and orbital moments and the elements' shares have a Gaussian smearing of 0.1 eV. The PAW data and the cutoff, of 561 eV, are the defaults of the DFT code."]}, "run_times": {"this_property": ["r²SCAN single point (12 atoms, 250 k-points, spin-polarised): 46 s on 8 vCPUs (Intel Xeon).", "NumPy and SciPy, dipolar sum over the spin density: 6 s on 8 vCPUs (Intel Xeon).", "r²SCAN single point with force-theorem magnetic anisotropy, continued from the converged state, 2 runs (12 atoms, 250 k-points, spin-polarised): 7.5 min (2,000-point k-mesh for the non-self-consistent bands) and 17 min (6,750-point k-mesh for the non-self-consistent bands) on 8 vCPUs (Intel Xeon).", "Together these used 3.3 vCPU-hours."]}}